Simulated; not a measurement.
{"material": "amorphous SiO₂/largely crystalline HfO₂ with an oxide layer of Eu, at 3.6×10¹⁴ cations/cm²", "family": "thinner and thicker dipole layers between amorphous silica and largely crystalline hafnia", "design": {"dopant": "Eu", "codopant": null, "share": 50, "cations": 4}, "added_cations_1e14_per_cm2": {"Eu": 3.63}, "method": "Learned potentials made this structure. NEP89 quenched the two films, and PET-MAD relaxed them, and then, with every mass set to 25 u, melted the middle of the stack at 5000 K, held it at 3200 K for 4.5 ps, cooled it to 1400 K in 9 ps and then to 100 K, and relaxed it. r²SCAN in VASP at 420 eV (PAW, Γ point, dipole correction) then relaxed it for up to 12 steps, towards 0.12 eV/Å. Atoms tagged 0 stayed where the potentials put them, and those tagged 2 moved as one body. A threshold shift is the vacuum step of a blank, which is the same stack with a layer of HfO₂, less this stack's. The learned potential is poor for open 4f shells, so it melted Y in place of Eu, and only the DFT relaxation tells the two apart. There Eu is trivalent, with its 4f electrons held in the core, so their levels are left out of the gap. Our DFT code has no PAW file of Eu, Gd or Yb with 4f in the core, so VASP calculated these cells. The undoped ones are our DFT code's. The blank's layer has as many cations as this one. What HSE06 adds to the blank is taken from a blank with eight. No cell was tested for whether bonds still join the silica to the hafnia.", "check_against_measurements": "At this dose the method failed its check. With La, Al and Y, mean shifts from the blank were 0.165 V off, where predicting no shift gives 0.166, though the three came out in the measured order. From the stack with no layer, which wasn't the check's zero, they were 0.05 V off. The measured values were interpolated or scaled from other doses, and the other elements and quantities are unchecked at this one. No measured shift was compared for Eu.", "limits": "There is no silicon channel, gate metal or fixed charge, and the layer was put at the interface by hand. The potentials have no explicit long-range electrostatics. PET-MAD's energies favour large dipoles more than r²SCAN's do, so it probably exaggerates differences between layers. The slab's free faces can set its gap. The melt's height is fixed by an assumed volume for each oxide, which the added thickness mostly repeats.", "note": "This is one small glass. Its step scatters from glass to glass by 0.6 to 1.2 V, depending on the layer, so only the mean of many is a prediction. A state's shares are of its weight inside VASP's PAW spheres, and another division would give other shares.", "zero_of_the_shifts": "The blank only adds HfO₂ to HfO₂, which should shift nothing, yet its vacuum step lies 0.21 ± 0.05 V from that of the stack with no layer, for an unknown cause. So the zero of these shifts is unsure by about that much, and those from the blank were mostly more negative than the measured ones.", "threshold_shift_of_all_cells_V": {"mean": -0.26, "standard_error": 0.078, "cells": 127, "mean_from_the_stack_with_no_layer": -0.049}, "r2SCAN": {"vacuum_step_hafnia_less_silica_eV": -0.407, "slab_gap_eV": 4.01, "highest_filled_state_shares": {"O": 0.95, "Si": 0.0, "Hf": 0.05, "Eu": 0.0}, "lowest_empty_state_shares": {"O": 0.2, "Si": 0.0, "Hf": 0.63, "Eu": 0.16}, "threshold_shift_V": -0.907, "largest_force_left_eV_per_angstrom": 0.109, "dopants": {"Eu": {"effective_coordination_number": 5.64, "oxygen_bond_angstrom": 2.338, "share_of_its_oxygens_on_Si": 0.33, "share_of_its_oxygens_on_Hf": 0.86}}, "Si_O_Si_bridges": 43, "oxygens_on_one_Si": 10, "O_O_bonds": 0}, "structure_from_the_learned_potentials": {"cell_angstrom": [10.5, 10.5, 27.0], "elements": "O Si O Si O O O Si Si Si Si O O O O O O O Si O O O O O O O O Si Si O O O Si Si Si Si O O O O O Si O Si Si O O Si O O O Si Si Si O O Si O O O O O O O O O O Si Si O O Si O O O O Hf O Hf O Hf O O O O O O O Hf O O O O Hf O Hf Hf Hf Hf Hf O O O O O O O O Hf Hf O O O O O O O O Hf Hf O O Hf O Hf O O Hf O Hf O Hf O O Hf O Hf O Hf Hf O Hf O O O O Eu O O Eu O Eu O Eu", "tags": "1110001101110111100011001101110100101100111100011110000000010000010000011221121111111212211212212211222212111121112221121222222221121121221211221111111111", "positions_angstrom": [[9.42, 5.98, 13.402], [2.407, 3.225, 11.374], [6.708, 2.693, 9.539], [8.991, 2.382, 6.117], [5.299, 9.043, 7.016], [9.316, 6.219, 5.031], [1.843, 10.152, 13.32], [8.687, 1.076, 11.492], [4.609, 7.704, 7.599], [0.507, 5.036, 10.264], [6.543, 2.851, 11.147], [2.319, 0.182, 10.578], [9.418, 9.768, 7.378], [5.464, 1.765, 11.604], [6.922, 5.732, 9.476], [0.597, 6.433, 11.083], [4.35, 5.137, 9.275], [3.86, 3.095, 7.904], [1.38, 1.75, 6.476], [6.755, 5.609, 5.023], [0.799, 3.776, 11.365], [4.897, 7.655, 9.178], [10.026, 8.776, 5.03], [5.055, 3.831, 5.764], [6.098, 4.265, 11.708], [8.699, 0.985, 9.836], [8.08, 2.36, 7.471], [5.41, 6.244, 9.824], [8.317, 7.166, 13.185], [6.909, 6.726, 13.742], [10.437, 7.407, 7.228], [7.667, 10.456, 12.067], [5.292, 5.45, 5.697], [2.692, 6.386, 6.048], [2.752, 1.063, 9.232], [8.342, 5.941, 8.657], [5.04, 6.458, 11.397], [9.586, 5.206, 9.47], [0.071, 2.704, 6.389], [8.96, 0.892, 5.412], [1.78, 4.671, 9.344], [2.666, 0.415, 12.179], [8.555, 7.525, 11.569], [10.127, 7.779, 11.17], [9.948, 10.167, 5.88], [8.339, 5.241, 7.216], [8.464, 3.611, 5.198], [7.556, 1.54, 8.765], [8.046, 2.564, 11.788], [0.238, 8.429, 12.527], [3.387, 4.4, 11.794], [4.161, 2.634, 6.382], [5.199, 0.071, 7.531], [8.218, 5.172, 5.597], [0.951, 0.298, 5.878], [2.693, 2.35, 5.71], [10.4, 7.28, 5.598], [2.547, 5.174, 7.141], [3.906, 0.121, 8.509], [10.251, 8.556, 9.727], [8.208, 7.57, 8.497], [5.4, 6.366, 7.064], [3.919, 6.022, 5.014], [6.625, 0.3, 8.238], [1.715, 1.569, 8.039], [2.981, 2.486, 10.056], [4.995, 1.237, 6.405], [9.597, 8.398, 8.228], [3.162, 4.442, 8.469], [3.12, 7.67, 6.942], [1.366, 6.71, 5.196], [4.811, 5.087, 12.236], [2.328, 2.039, 12.512], [1.671, 9.663, 21.982], [1.672, 6.165, 21.986], [3.024, 1.999, 17.495], [7.783, 1.968, 15.687], [1.669, 2.663, 21.983], [4.359, 7.867, 17.697], [2.296, 4.714, 16.899], [7.484, 9.275, 15.764], [2.616, 7.008, 13.92], [4.292, 7.027, 15.792], [6.544, 2.033, 14.255], [6.537, 7.794, 16.742], [4.076, 4.415, 19.973], [2.432, 7.676, 17.602], [9.326, 4.421, 19.972], [2.822, 7.914, 21.558], [8.759, 0.399, 15.074], [0.698, 9.97, 18.001], [9.329, 7.913, 19.973], [10.351, 6.323, 18.335], [2.818, 0.914, 21.555], [6.597, 0.916, 20.169], [6.043, 0.504, 13.052], [0.236, 9.663, 20.453], [5.487, 6.165, 20.457], [0.648, 6.76, 14.042], [10.401, 9.995, 13.992], [9.322, 0.92, 19.97], [1.351, 4.415, 20.168], [9.362, 9.667, 21.921], [9.36, 2.668, 21.923], [5.918, 9.522, 14.447], [9.364, 6.165, 21.928], [5.346, 9.531, 18.443], [0.23, 6.28, 15.919], [0.565, 8.041, 17.193], [10.084, 4.693, 17.069], [6.601, 4.416, 20.167], [0.824, 8.658, 15.22], [0.168, 2.811, 17.965], [8.162, 5.267, 16.995], [4.072, 0.915, 19.973], [6.923, 6.165, 21.986], [4.113, 9.666, 21.93], [5.386, 2.646, 18.313], [4.761, 0.766, 17.677], [8.068, 0.916, 21.554], [4.124, 10.351, 12.65], [4.113, 6.162, 21.926], [8.072, 7.914, 21.557], [1.356, 7.914, 20.167], [2.818, 4.413, 21.557], [6.92, 2.667, 21.984], [6.603, 7.914, 20.169], [5.483, 2.666, 20.456], [6.922, 9.664, 21.983], [1.179, 1.256, 17.216], [8.73, 8.511, 14.146], [5.484, 9.664, 20.458], [6.697, 0.61, 16.731], [8.99, 8.564, 17.022], [0.233, 2.665, 20.454], [5.139, 6.06, 18.314], [8.07, 4.416, 21.556], [1.347, 0.914, 20.166], [3.918, 4.052, 17.871], [0.235, 6.166, 20.457], [9.32, 3.336, 15.477], [3.168, 5.378, 15.134], [4.078, 7.92, 19.976], [4.11, 2.664, 21.925], [4.743, 5.136, 13.821], [4.774, 4.317, 16.133], [8.047, 7.089, 18.245], [0.761, 1.221, 15.241], [10.022, 1.006, 12.445], [6.275, 5.851, 15.583], [3.801, 9.958, 16.441], [3.616, 8.931, 14.513], [1.438, 4.703, 14.166], [0.255, 2.941, 13.797]]}, "structure_after_r2SCAN": {"cell_angstrom": [10.5, 10.5, 27.0], "elements": "O Si O Si O O O Si Si Si Si O O O O O O O Si O O O O O O O O Si Si O O O Si Si Si Si O O O O O Si O Si Si O O Si O O O Si Si Si O O Si O O O O O O O O O O Si Si O O Si O O O O Hf O Hf O Hf O O O O O O O Hf O O O O Hf O Hf Hf Hf Hf Hf O O O O O O O O Hf Hf O O O O O O O O Hf Hf O O Hf O Hf O O Hf O Hf O Hf O O Hf O Hf O Hf Hf O Hf O O O O Eu O O Eu O Eu O Eu", "tags": "1110001101110111100011001101110100101100111100011110000000010000010000011221121111111212211212212211222212111121112221121222222221121121221211221111111111", "positions_angstrom": [[9.334, 5.714, 13.195], [2.35, 3.133, 11.35], [6.725, 2.671, 9.564], [8.991, 2.382, 6.117], [5.299, 9.043, 7.016], [9.316, 6.219, 5.031], [1.736, 10.007, 13.222], [8.621, 0.927, 11.442], [4.609, 7.704, 7.599], [0.486, 4.953, 10.211], [6.534, 2.788, 11.173], [2.215, 0.097, 10.508], [9.418, 9.768, 7.378], [5.438, 1.713, 11.6], [6.913, 5.735, 9.473], [0.588, 6.348, 11.025], [4.348, 5.135, 9.26], [3.86, 3.095, 7.904], [1.38, 1.75, 6.476], [6.755, 5.609, 5.023], [0.736, 3.663, 11.263], [4.891, 7.646, 9.181], [10.026, 8.776, 5.03], [5.055, 3.831, 5.764], [6.07, 4.207, 11.71], [8.697, 0.938, 9.792], [8.08, 2.36, 7.471], [5.4, 6.231, 9.834], [8.21, 6.903, 13.043], [6.811, 6.429, 13.604], [10.437, 7.407, 7.228], [7.546, 10.336, 11.956], [5.292, 5.45, 5.697], [2.692, 6.386, 6.048], [2.722, 1.012, 9.225], [8.342, 5.941, 8.657], [4.972, 6.39, 11.403], [9.568, 5.156, 9.429], [0.071, 2.704, 6.389], [8.96, 0.892, 5.412], [1.766, 4.608, 9.304], [2.556, 0.312, 12.115], [8.504, 7.357, 11.448], [10.08, 7.668, 11.112], [9.948, 10.167, 5.88], [8.339, 5.241, 7.216], [8.464, 3.611, 5.198], [7.555, 1.533, 8.758], [8.04, 2.442, 11.816], [0.158, 8.278, 12.481], [3.325, 4.328, 11.704], [4.161, 2.634, 6.382], [5.199, 0.071, 7.531], [8.218, 5.172, 5.597], [0.951, 0.298, 5.878], [2.693, 2.35, 5.71], [10.4, 7.28, 5.598], [2.547, 5.174, 7.141], [3.906, 0.121, 8.509], [10.257, 8.514, 9.716], [8.208, 7.57, 8.497], [5.4, 6.366, 7.064], [3.919, 6.022, 5.014], [6.625, 0.3, 8.238], [1.715, 1.569, 8.039], [2.977, 2.405, 10.053], [4.995, 1.237, 6.405], [9.597, 8.398, 8.228], [3.162, 4.442, 8.469], [3.12, 7.67, 6.942], [1.366, 6.71, 5.196], [4.739, 4.99, 12.207], [2.228, 1.931, 12.466], [1.51, 9.365, 21.781], [1.512, 5.867, 21.785], [2.831, 1.684, 17.388], [7.705, 1.677, 15.68], [1.509, 2.364, 21.781], [4.25, 7.563, 17.544], [1.917, 4.326, 16.755], [7.376, 8.983, 15.6], [2.468, 6.762, 13.782], [4.143, 6.756, 15.654], [6.472, 1.847, 14.253], [6.366, 7.554, 16.523], [3.916, 4.117, 19.772], [2.311, 7.334, 17.382], [9.165, 4.123, 19.77], [2.661, 7.616, 21.357], [8.613, 0.141, 14.931], [0.522, 9.609, 17.906], [9.169, 7.615, 19.772], [10.241, 6.012, 18.161], [2.658, 0.615, 21.354], [6.436, 0.618, 19.968], [5.946, 0.365, 12.986], [0.075, 9.365, 20.252], [5.326, 5.867, 20.256], [0.514, 6.563, 13.896], [10.319, 9.794, 13.948], [9.162, 0.622, 19.769], [1.19, 4.117, 19.967], [9.202, 9.369, 21.72], [9.2, 2.369, 21.721], [5.822, 9.325, 14.285], [9.203, 5.867, 21.727], [5.193, 9.237, 18.258], [0.103, 6.007, 15.748], [0.428, 7.712, 17.053], [10.057, 4.38, 16.932], [6.44, 4.118, 19.966], [0.709, 8.404, 15.104], [0.026, 2.453, 17.875], [8.084, 4.926, 16.802], [3.912, 0.616, 19.771], [6.763, 5.866, 21.784], [3.953, 9.368, 21.729], [5.183, 2.369, 18.122], [4.642, 0.468, 17.52], [7.907, 0.617, 21.353], [4.032, 10.282, 12.546], [3.953, 5.864, 21.725], [7.912, 7.616, 21.355], [1.195, 7.616, 19.965], [2.658, 4.114, 21.355], [6.759, 2.369, 21.782], [6.443, 7.615, 19.967], [5.322, 2.368, 20.255], [6.761, 9.365, 21.782], [1.007, 0.895, 17.137], [8.629, 8.225, 14.019], [5.323, 9.366, 20.256], [6.591, 0.291, 16.624], [8.857, 8.253, 16.833], [0.073, 2.367, 20.252], [5.172, 5.872, 18.154], [7.91, 4.117, 21.355], [1.187, 0.616, 19.965], [3.547, 3.595, 17.736], [0.075, 5.868, 20.256], [9.241, 3.026, 15.414], [2.948, 5.161, 15.059], [3.918, 7.622, 19.774], [3.949, 2.366, 21.724], [4.57, 4.906, 13.785], [4.408, 4.053, 16.071], [7.841, 6.731, 18.077], [0.595, 0.897, 15.193], [9.956, 0.773, 12.356], [6.116, 5.485, 15.481], [3.614, 9.781, 16.289], [3.495, 8.718, 14.352], [1.316, 4.495, 13.978], [0.027, 2.778, 13.622]]}, "run_times": ["melt and quench of 2 cells with the learned potential PET-MAD, 64 runs (154 atoms): 1,886 to 5,614 s each on 4 vCPUs (AMD EPYC, Intel Xeon).", "r²SCAN relaxation in VASP, 127 runs (154 atoms): 874 to 3,984 s each on 16 vCPUs (AMD EPYC, Intel Xeon).", "HSE06 single point in VASP, 4 runs (154 atoms): 1,485 to 1,872 s each on 16 vCPUs (AMD EPYC, Intel Xeon)."]}